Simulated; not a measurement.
{"material": "amorphous Zn₀.₈La₀.₂O₁.₁ on GaN", "family": "amorphous insulators on GaN and silicon carbide", "design": {"channel": "GaN", "host": "Zn", "guest": "La", "share": 0.2, "nitrogen": 0}, "what": "one cell of amorphous Zn₀.₈La₀.₂O₁.₁", "formula": "La12Zn48O66", "method": "Quenched from the melt with the learned potential PET-MAD, which also gave the vibrations, and relaxed with its cell in r²SCAN (our DFT code). The gap with vibrations is from one snapshot, so its difference from the gap at rest is noisy. A gap is at Γ. It passes over one filled level for every 20 anions, and up to as many empty ones that are spread over fewer than ten atoms. The optical permittivity is from r²SCAN in VASP.", "check_against_measurements": {"summary": "Barriers for holes were compared with 18 photoemission values from three groups, mostly of simple oxides on GaN. A change of insulator within one group's values was 0.63 eV off, against 1.03 eV for predicting no change, but among the metal oxides alone it was hardly better than predicting no change. Barriers for electrons failed the same check (1.6 eV off, no better than no change), and oxynitrides, the interface's own dipole and the other properties are unchecked.", "properties": {"barrier for holes": {"bar": "missed, with an error in a change of 0.63 eV, where 0.5 was allowed and predicting no change gives 1.03", "least_change_taken_as_resolved": "0.65 eV"}}, "failed": {"barrier for electrons": "an error in a change of 1.63 eV, against a bar of 0.50 and 1.60 for predicting no change"}}, "known_limit": "Against 12 measured cases on GaN and SiC, ten of this method's conduction edges were within about 0.8 eV, as often high as low. MgO's was about 3 eV too low, and that of an oxide of Al and Ti 1.5 eV too high. So a change in the barrier for electrons between insulators was no better than predicting none.", "caveats": ["By our own rule, a cell is partly crystallised if its cations' strongest Bragg peak is over half a perfect crystal's. Glassy ones have 0.15 to 0.4 of it, and some lie between.", "The hybrid's gaps of these glasses can miss those of real films by about 2 eV either way. Silica's is 9.9 eV against a measured 8.9 (Afanas'ev and Stesmans, 2000), and MgO's barriers on GaN are 2.3 eV for holes and 0.1 for electrons, against a measured 1.2 and 2.8 (Supardan and colleagues, 2019)."], "quench_ps": 14.4, "partly_crystallised": false, "density_g_cm3": 5.637, "optical_permittivity_zz": 4.035, "gap_ev": {"r2scan": 1.895, "hse06": 3.033, "dielectric_dependent_pbe0": 3.739, "dielectric_dependent_pbe0_with_vibrations": 3.416}, "cations": {"La": {"anions_around": 6.667, "median_bond_angstrom": 2.509}, "Zn": {"anions_around": 3.896, "median_bond_angstrom": 1.974}}, "largest_force_left_ev_angstrom": 0.048, "structure_from_learned_potential": {"lattice_angstrom": [[11.985, 0.0, 0.0], [0.0, 11.985, 0.0], [0.0, 0.0, 11.985]], "sites_fractional": [["Zn", 0.6704, 0.2012, 0.2788], ["Zn", 0.8559, 0.5974, 0.2306], ["Zn", 0.6451, 0.6391, 0.2729], ["O", 0.384, 0.9364, 0.2908], ["O", 0.7871, 0.178, 0.3868], ["O", 0.0178, 0.1577, 0.421], ["La", 0.2482, 0.7682, 0.8209], ["O", 0.6672, 0.363, 0.274], ["O", 0.3268, 0.4329, 0.1101], ["O", 0.3799, 0.7047, 0.9735], ["Zn", 0.5252, 0.1728, 0.0488], ["Zn", 0.4632, 0.8384, 0.9752], ["O", 0.8271, 0.572, 0.7555], ["O", 0.2444, 0.5089, 0.3498], ["Zn", 0.3552, 0.3459, 0.9715], ["Zn", 0.4297, 0.7732, 0.2902], ["Zn", 0.168, 0.2139, 0.3988], ["O", 0.9273, 0.1711, 0.1528], ["Zn", 0.0306, 0.6537, 0.0951], ["O", 0.7936, 0.9718, 0.5163], ["Zn", 0.9075, 0.2806, 0.4139], ["Zn", 0.323, 0.2525, 0.684], ["O", 0.8357, 0.3311, 0.5596], ["Zn", 0.9581, 0.0477, 0.5299], ["O", 0.6167, 0.5167, 0.8817], ["O", 0.3675, 0.1595, 0.0984], ["O", 0.5184, 0.9499, 0.07], ["O", 0.9874, 0.9266, 0.0116], ["Zn", 0.3694, 0.8091, 0.5757], ["O", 0.5975, 0.761, 0.9071], ["O", 0.0831, 0.6708, 0.3944], ["Zn", 0.9959, 0.0868, 0.2706], ["O", 0.846, 0.3857, 0.0046], ["Zn", 0.4872, 0.6084, 0.9126], ["O", 0.6682, 0.1883, 0.1156], ["Zn", 0.0626, 0.8212, 0.6353], ["O", 0.1277, 0.4135, 0.9664], ["O", 0.5222, 0.1063, 0.899], ["O", 0.66, 0.7599, 0.6445], ["O", 0.1556, 0.27, 0.2492], ["O", 0.588, 0.7925, 0.2916], ["La", 0.5397, 0.631, 0.5188], ["Zn", 0.1009, 0.3874, 0.5371], ["O", 0.8166, 0.8332, 0.8365], ["Zn", 0.1343, 0.268, 0.8902], ["Zn", 0.3813, 0.0019, 0.143], ["Zn", 0.2211, 0.0026, 0.5745], ["Zn", 0.0824, 0.5204, 0.3233], ["O", 0.1347, 0.1101, 0.9476], ["La", 0.7571, 0.6525, 0.944], ["La", 0.7257, 0.1727, 0.5759], ["Zn", 0.5084, 0.3978, 0.8375], ["O", 0.5486, 0.2401, 0.4901], ["O", 0.9845, 0.2677, 0.8334], ["Zn", 0.9389, 0.287, 0.6787], ["Zn", 0.318, 0.4158, 0.453], ["O", 0.1209, 0.9915, 0.2271], ["O", 0.2749, 0.9172, 0.0341], ["La", 0.0276, 0.5199, 0.8283], ["O", 0.719, 0.5918, 0.1342], ["O", 0.9964, 0.4176, 0.4167], ["Zn", 0.5096, 0.9595, 0.3943], ["La", 0.8587, 0.5257, 0.5412], ["O", 0.8067, 0.1083, 0.9174], ["O", 0.9928, 0.5172, 0.188], ["O", 0.2786, 0.0927, 0.4429], ["La", 0.944, 0.7972, 0.3973], ["La", 0.017, 0.335, 0.1174], ["O", 0.3106, 0.6928, 0.2232], ["Zn", 0.3618, 0.5352, 0.2332], ["Zn", 0.6681, 0.9127, 0.5945], ["O", 0.9148, 0.1242, 0.6622], ["O", 0.5156, 0.3283, 0.9857], ["O", 0.071, 0.8648, 0.7932], ["Zn", 0.7686, 0.0147, 0.3612], ["Zn", 0.8966, 0.8846, 0.1391], ["O", 0.6251, 0.0422, 0.7021], ["Zn", 0.8034, 0.1009, 0.0856], ["O", 0.9343, 0.7271, 0.5935], ["Zn", 0.7101, 0.4596, 0.7478], ["La", 0.6694, 0.964, 0.9053], ["O", 0.2354, 0.8531, 0.6405], ["Zn", 0.2385, 0.9951, 0.3217], ["Zn", 0.4641, 0.0079, 0.6837], ["Zn", 0.3313, 0.5426, 0.7064], ["O", 0.4062, 0.4821, 0.5711], ["Zn", 0.968, 0.8072, 0.9028], ["O", 0.1876, 0.6025, 0.7507], ["La", 0.9772, 0.0501, 0.8401], ["La", 0.3269, 0.0698, 0.8965], ["O", 0.9475, 0.6557, 0.9504], ["Zn", 0.6278, 0.9147, 0.1885], ["O", 0.0146, 0.436, 0.6561], ["Zn", 0.5923, 0.198, 0.7944], ["O", 0.6161, 0.0371, 0.3077], ["O", 0.7866, 0.6274, 0.3778], ["O", 0.2885, 0.2627, 0.8479], ["O", 0.8947, 0.9555, 0.2894], ["Zn", 0.8164, 0.7411, 0.7017], ["Zn", 0.2379, 0.6748, 0.3854], ["O", 0.3891, 0.311, 0.3383], ["Zn", 0.5396, 0.7748, 0.7554], ["O", 0.498, 0.9158, 0.5457], ["O", 0.1649, 0.6651, 0.0077], ["O", 0.4315, 0.8988, 0.8124], ["O", 0.0715, 0.9375, 0.5179], ["Zn", 0.305, 0.2836, 0.1954], ["O", 0.7182, 0.2967, 0.7733], ["O", 0.936, 0.7395, 0.1957], ["O", 0.5092, 0.5502, 0.3227], ["La", 0.6727, 0.3967, 0.0852], ["O", 0.6505, 0.4872, 0.5955], ["O", 0.2339, 0.3027, 0.5446], ["Zn", 0.8277, 0.2708, 0.8952], ["Zn", 0.534, 0.3731, 0.583], ["Zn", 0.4099, 0.1843, 0.4437], ["O", 0.3771, 0.7233, 0.4426], ["O", 0.4817, 0.296, 0.7159], ["Zn", 0.5298, 0.3874, 0.3366], ["Zn", 0.2675, 0.7621, 0.0889], ["Zn", 0.2481, 0.5276, 0.995], ["Zn", 0.1249, 0.9934, 0.0676], ["O", 0.372, 0.4946, 0.864], ["O", 0.3205, 0.0861, 0.6838], ["O", 0.7513, 0.9389, 0.0877], ["O", 0.423, 0.6872, 0.6861]]}, "structure_after_r2scan": {"lattice_angstrom": [[12.066, -0.15, -0.185], [-0.15, 12.0, 0.071], [-0.185, 0.071, 11.931]], "sites_fractional": [["Zn", 0.6698, 0.1993, 0.2746], ["Zn", 0.8562, 0.5979, 0.2268], ["Zn", 0.6467, 0.6365, 0.2733], ["O", 0.3833, 0.9354, 0.291], ["O", 0.7884, 0.1791, 0.3835], ["O", 0.0181, 0.16, 0.4198], ["La", 0.2471, 0.7672, 0.8185], ["O", 0.6617, 0.3601, 0.2708], ["O", 0.3296, 0.4326, 0.1121], ["O", 0.3786, 0.6991, 0.9738], ["Zn", 0.5265, 0.1738, 0.0482], ["Zn", 0.4627, 0.8339, 0.9764], ["O", 0.8267, 0.5739, 0.7538], ["O", 0.2414, 0.5104, 0.3502], ["Zn", 0.3558, 0.3482, 0.9732], ["Zn", 0.4347, 0.7743, 0.2901], ["Zn", 0.1688, 0.2145, 0.4022], ["O", 0.9316, 0.1721, 0.1504], ["Zn", 0.0312, 0.6551, 0.0954], ["O", 0.7863, 0.9779, 0.5196], ["Zn", 0.9098, 0.2815, 0.4151], ["Zn", 0.3204, 0.2528, 0.6856], ["O", 0.8358, 0.3307, 0.5576], ["Zn", 0.9566, 0.0502, 0.5296], ["O", 0.6181, 0.5163, 0.8798], ["O", 0.3717, 0.1582, 0.1007], ["O", 0.5176, 0.9473, 0.0703], ["O", 0.9864, 0.9251, 0.0103], ["Zn", 0.3656, 0.8084, 0.5741], ["O", 0.594, 0.7594, 0.9084], ["O", 0.0877, 0.6773, 0.393], ["Zn", 0.0008, 0.0863, 0.2701], ["O", 0.8497, 0.3878, 0.002], ["Zn", 0.4887, 0.608, 0.913], ["O", 0.6729, 0.1868, 0.1118], ["Zn", 0.0597, 0.8228, 0.6344], ["O", 0.1317, 0.4096, 0.9693], ["O", 0.523, 0.1067, 0.8992], ["O", 0.6547, 0.762, 0.6456], ["O", 0.1599, 0.2649, 0.2485], ["O", 0.5915, 0.7888, 0.2897], ["La", 0.5346, 0.6302, 0.523], ["Zn", 0.101, 0.392, 0.5434], ["O", 0.8157, 0.8352, 0.8343], ["Zn", 0.136, 0.2651, 0.8925], ["Zn", 0.3853, 0.9997, 0.1419], ["Zn", 0.2176, 0.0027, 0.5742], ["Zn", 0.0798, 0.5261, 0.3272], ["O", 0.137, 0.1048, 0.9406], ["La", 0.7565, 0.6543, 0.9416], ["La", 0.7247, 0.1732, 0.5719], ["Zn", 0.5081, 0.3966, 0.8382], ["O", 0.5482, 0.2423, 0.4929], ["O", 0.9842, 0.269, 0.8365], ["Zn", 0.9398, 0.2884, 0.6798], ["Zn", 0.3155, 0.4152, 0.4532], ["O", 0.1209, 0.9914, 0.2246], ["O", 0.2741, 0.9149, 0.0314], ["La", 0.0241, 0.5165, 0.8345], ["O", 0.717, 0.5908, 0.133], ["O", 0.9969, 0.4206, 0.4194], ["Zn", 0.5086, 0.9651, 0.3953], ["La", 0.8565, 0.5258, 0.5408], ["O", 0.8061, 0.1071, 0.9157], ["O", 0.9909, 0.5186, 0.1888], ["O", 0.2793, 0.0924, 0.4423], ["La", 0.9458, 0.7945, 0.3941], ["La", 0.0217, 0.3379, 0.1222], ["O", 0.3147, 0.6914, 0.2219], ["Zn", 0.3616, 0.5335, 0.2375], ["Zn", 0.6632, 0.9153, 0.5965], ["O", 0.9176, 0.1264, 0.6608], ["O", 0.5152, 0.3298, 0.9889], ["O", 0.0717, 0.8648, 0.7925], ["Zn", 0.772, 0.0154, 0.3606], ["Zn", 0.8971, 0.8865, 0.1383], ["O", 0.6232, 0.0449, 0.7035], ["Zn", 0.805, 0.101, 0.0853], ["O", 0.9296, 0.7283, 0.5911], ["Zn", 0.7099, 0.4595, 0.7486], ["La", 0.6666, 0.9646, 0.9051], ["O", 0.2331, 0.8501, 0.6355], ["Zn", 0.2414, 0.9952, 0.3188], ["Zn", 0.4618, 0.0097, 0.6836], ["Zn", 0.328, 0.541, 0.7084], ["O", 0.4037, 0.4795, 0.5762], ["Zn", 0.9693, 0.8056, 0.9009], ["O", 0.188, 0.5974, 0.7579], ["La", 0.9725, 0.0488, 0.8393], ["La", 0.3276, 0.0699, 0.8952], ["O", 0.9458, 0.6548, 0.9494], ["Zn", 0.6297, 0.914, 0.1894], ["O", 0.014, 0.4389, 0.6588], ["Zn", 0.5935, 0.1969, 0.792], ["O", 0.617, 0.0361, 0.3074], ["O", 0.7934, 0.628, 0.3745], ["O", 0.2878, 0.2626, 0.8482], ["O", 0.8948, 0.9557, 0.291], ["Zn", 0.8144, 0.7427, 0.699], ["Zn", 0.241, 0.6772, 0.3783], ["O", 0.3874, 0.3134, 0.3423], ["Zn", 0.5354, 0.7764, 0.7547], ["O", 0.4931, 0.9213, 0.5464], ["O", 0.163, 0.6609, 0.0085], ["O", 0.4309, 0.8979, 0.8117], ["O", 0.0671, 0.9414, 0.5188], ["Zn", 0.3073, 0.2805, 0.1953], ["O", 0.7188, 0.2972, 0.7714], ["O", 0.9378, 0.7403, 0.1916], ["O", 0.5109, 0.5488, 0.3285], ["La", 0.6785, 0.3948, 0.0823], ["O", 0.6508, 0.4876, 0.5928], ["O", 0.2286, 0.303, 0.5466], ["Zn", 0.8303, 0.27, 0.8956], ["Zn", 0.5321, 0.3737, 0.5865], ["Zn", 0.409, 0.1851, 0.4468], ["O", 0.3801, 0.7257, 0.4413], ["O", 0.4802, 0.2944, 0.718], ["Zn", 0.5319, 0.3857, 0.3406], ["Zn", 0.269, 0.7601, 0.0865], ["Zn", 0.251, 0.529, 0.9959], ["Zn", 0.1276, 0.9897, 0.0644], ["O", 0.3761, 0.4922, 0.8656], ["O", 0.3193, 0.086, 0.6841], ["O", 0.7512, 0.939, 0.0891], ["O", 0.4183, 0.6866, 0.6863]]}, "run_times": ["r²SCAN and HSE06 on the channel's crystal in our DFT code (4 atoms): 11 s on 16 vCPUs (Intel Xeon).", "melt, quench and vibrations of the glass with PET-MAD, 6 runs (126 atoms): 1,980 to 3,028 s each on 4 vCPUs (AMD EPYC).", "r²SCAN relaxation of the glass in our DFT code, 6 runs (126 atoms): 146 to 790 s each on 16 vCPUs (AMD EPYC).", "levels of the glass in our DFT code, once with HSE06 and twice with dielectric-dependent PBE0, 6 runs (126 atoms): 514 to 876 s each on 16 vCPUs (AMD EPYC).", "melt and quench of the insulator on the channel with PET-MAD, 10 runs (303 atoms): 1,223 to 1,751 s each on 16 vCPUs (AMD EPYC).", "r²SCAN relaxation of the stack in our DFT code, 10 runs (393 atoms): 594 to 1,675 s each on 16 vCPUs (Intel Xeon)."]}